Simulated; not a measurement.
{"formula": "CsCoUSe3", "space_group": "P2_1/m", "property": "magnetic ground state among collinear orders", "method": {"name": "r²SCAN+rVV10", "program": "dft", "known_error": "On compounds of Ce, Yb and the actinides in our tests, it told rightly whether a magnet has a net moment or is an antiferromagnet in 29 of 41, and gave moments to 30 of 43 that have no magnetic order. Its competing phases and elements may have used any of our builds. Put on one zero, their energies agreed within 0.13 meV per atom in nine of ten, but about one magnetic run in fifty ended in another state."}, "notes": ["The moments are spins alone, and a site's is that within a sphere whose radius is about 0.4 of its atom's shortest bond.", "A label such as Se1 counts that element's sites, in the structure's order.", "The values with spin–orbit coupling rest on a further run, with no atom moved and the spins started along c. All the others leave it out. A small change in an actinide's spin doesn't show that the coupling matters little.", "A partly filled 5f shell has several states in r²SCAN, and a calculation can end in one that is up to 0.1 eV per atom above the lowest, with another gap and another ranking of the magnetic orders.", "The moments on uranium are the spins alone, without the orbital moment, which opposes the spin and is usually as large or larger. The real moments on uranium, and their order, may be quite different, or they may vanish.", "The fillings of the 5f orbitals in these states weren't compared, so some of the difference between them may not be a coupling of the spins.", "Plain r²SCAN's moments in the antiferromagnetic metals that we tested were about right where the measured ones are large, but 1 to 2 μB too high where those are about 2 μB or less. Plain r²SCAN also gives moments, small or large, to many metals that have no magnetic order.", "r²SCAN puts the filled 5f levels of uranium too high and the empty ones too low, which can close a gap.", "Without a U, r²SCAN+rVV10 can turn an insulating sulfide or selenide with moments into a metal, as r²SCAN did GaV₄S₈ in our tests, though most such metals had no gap in HSE06 either.", "r²SCAN puts the magnetic metals Cr, Fe and Co too low in energy beside many of their compounds, so this crystal's energy above the hull may be too high."], "caution": "Some of these results are doubtful; see the notes after them.", "values": {"magnetic_order": "antiferromagnetic", "kind_of_order_is_decided_in_this_method": true, "net_moment_μB_per_formula_unit": 0.0, "site_moments_μB": {"Co": [2.07, -2.07], "U": [2.18, -2.18], "Se1": [0.06, -0.06], "Se2": [0.07, -0.07], "Se3": [0.11, -0.11]}, "with_spin_orbit": {"sizes_of_spin_moments_μB": {"Co": 2.06, "U": 2.05}}, "without_it_on_the_same_k_points": {"sizes_of_spin_moments_μB": {"Co": 2.08, "U": 2.18}}, "list_of_orders": [{"order": "the ground state's order (spins opposed in none of the Co–Co pairs at 2.85 Å, all of the Co–U pairs at 3.35 Å, none of the U–U pairs at 4.29 Å and none of the Co–U pairs at 7.91 Å)", "energy_meV_per_magnetic_atom": -37}, {"order": "spins opposed in all of the Co–Co pairs at 2.85 Å, all of the Co–U pairs at 3.35 Å, none of the U–U pairs at 4.29 Å and all of the Co–U pairs at 7.91 Å", "energy_meV_per_magnetic_atom": -21}, {"order": "spins opposed in all of the Co–Co pairs at 2.85 Å, all of the Co–U pairs at 3.35 Å, none of the U–U pairs at 4.29 Å and none of the Co–U pairs at 7.91 Å", "energy_meV_per_magnetic_atom": -21}, {"order": "Co opposed to U (spins opposed in none of the Co–Co pairs at 2.85 Å, all of the Co–U pairs at 3.35 Å, none of the U–U pairs at 4.29 Å and all of the Co–U pairs at 7.91 Å)", "energy_meV_per_magnetic_atom": -12.8}, {"order": "parallel spins", "energy_meV_per_magnetic_atom": 0}]}, "structure": {"cell": {"a": 9.66, "b": 4.118, "c": 9.943, "beta": 112.26}, "sites": [["Cs", "2e", 0.2145, 0.25, 0.2468], ["Co", "2e", 0.0851, 0.25, 0.5953], ["U", "2e", 0.6839, 0.25, 0.1576], ["Se", "2e", 0.1184, 0.25, 0.8549], ["Se", "2e", 0.5255, 0.25, 0.8435], ["Se", "2e", 0.8123, 0.25, 0.4666]], "relaxed_in": "r²SCAN+rVV10", "starting_structure": "a calculated one from the Alexandria database"}, "ground_state": {"method": "r²SCAN+rVV10", "program": "dft", "energy_above_hull_meV_per_atom": 9}, "notes_on_the_results": {"notes": ["By their coarse meshes of k-points, the list's energies can be several meV off.", "Spins are parallel out to 2.86 Å, and opposed in all of the Co–U pairs at 3.33 Å and in none of the Co–Co pairs at 4.12 Å.", "This is the lowest state found from 27 collinear starts. The list's distances and energies, per Co or U atom, are from rougher runs with fewer k-points, on the structure relaxed from parallel spins. With the two compared states relaxed and with the full k-points, this state lies 37 meV per Co or U atom below parallel spins. The list leaves out further states, from −21 up."]}}